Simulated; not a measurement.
{"formula": "HgWO4", "space_group": "C2/c", "property": "phonon spectrum", "method": {"name": "harmonic phonons by finite displacements in r²SCAN", "program": "The DFT code for the forces and phonopy 4.13 for the interpolation, with our own scripts for the force constants and sums", "known_error": "In our tests of r²SCAN on insulators without moments, the highest optical frequency at Γ, without any longitudinal shift, was typically 1.3% from the measured one (91 crystals) and the entropy at 298 K 1.2% (62), with nine in ten within about 6 and 4%, but one soft polar mode was 30% too low."}, "notes": ["The force constants are from frozen waves at 6 distinct wavevectors, on a superlattice that is at least 10 Å across.", "The LO–TO splitting is from Born charges and ε∞ found by perturbation theory with r²SCAN.", "The optical frequencies at Γ are without the shift of the longitudinal modes.", "The sums over the modes are given whether or not the crystal survives to each temperature, and leave out anharmonicity and thermal expansion.", "An instability between the calculated wavevectors could be missed, as could a weak one to a uniform strain.", "The Debye temperature is that of a Debye spectrum with the same mean frequency, and can lie far from the usual one, which rests on the sound waves.", "The dispersion's lines are in the reciprocal axes of the conventional cell, and run from Γ up to the wave that doubles the primitive cell. A point with * is interpolated, which is least sure for the lowest branches, and can make a real mode imaginary. At ζ = 0 the longitudinal modes have their shift for that direction.", "Wavevectors q are in the reciprocal axes of the conventional cell.", "The values leave out spin–orbit coupling.", "The remaining notes are on the crystal's structure and ground state.", "The gap in r²SCAN is typically 20 to 30% too narrow, by our tests."], "structure": {"cell": {"a": 11.376, "b": 6.074, "c": 5.146, "beta": 112.59}, "sites": [["Hg", "4c", 0.25, 0.25, 0], ["W", "4e", 0, 0.1879, 0.25], ["O", "8f", 0.0962, 0.0918, 0.0301], ["O", "8f", 0.1152, 0.3649, 0.4734]], "relaxed_in": "r²SCAN", "starting_structure": "a measured one from the Crystallography Open Database"}, "values": {"has_imaginary_modes": false, "highest_frequency_cm-1": 957, "optical_frequencies_at_gamma_cm-1": [59, 64, 75, 84, 88, 134, 139, 140, 142, 166, 189, 204, 213, 226, 248, 277, 280, 293, 331, 372, 377, 479, 498, 508, 534, 601, 682, 696, 710, 855, 863, 922, 939], "highest_longitudinal_frequency_at_gamma_cm-1": 957, "frequencies_at_zone_boundary_cm-1": {"q = (1, 0, 0)": [33, 50, 55, 60, 65, 71, 86, 108, 114, 132, 138, 146, 162, 193, 206, 222, 251, 259, 275, 292, 294, 333, 352, 369, 443, 493, 517, 556, 586, 672, 740, 754, 843, 923, 929, 944], "q = (1/2, 1/2, 0)": [43, 44, 51, 58, 66, 81, 87, 94, 116, 133, 151, 153, 171, 193, 194, 200, 237, 265, 273, 294, 302, 352, 359, 370, 452, 502, 524, 547, 602, 696, 706, 742, 853, 883, 936, 948], "q = (1/2, 1/2, 1/2)": [44, 52, 56, 69, 71, 80, 88, 94, 120, 144, 152, 160, 167, 182, 204, 206, 233, 254, 272, 288, 324, 333, 367, 370, 461, 507, 518, 535, 633, 651, 741, 750, 863, 863, 932, 944], "q = (0, 0, 1/2)": [48, 48, 64, 64, 71, 71, 94, 94, 124, 124, 151, 151, 159, 159, 208, 208, 242, 242, 286, 286, 325, 325, 378, 378, 499, 499, 525, 525, 646, 646, 718, 718, 884, 884, 934, 934], "q = (1, 0, 1/2)": [52, 52, 60, 60, 84, 84, 102, 102, 132, 132, 153, 153, 159, 159, 206, 206, 254, 254, 281, 281, 308, 308, 376, 376, 453, 453, 541, 541, 677, 677, 757, 757, 858, 858, 932, 932]}, "dispersion_cm-1": {"(ζ, 0, 0)": {"ζ = 0": [0, 0, 0, 59, 68, 75, 88, 94, 134, 139, 141, 142, 172, 189, 204, 213, 226, 257, 280, 283, 293, 331, 372, 377, 483, 498, 508, 534, 660, 682, 696, 710, 855, 922, 934, 939], "ζ = 1/2*": [25, 31, 53, 63, 68, 79, 84, 87, 128, 138, 139, 140, 168, 192, 199, 218, 242, 254, 276, 289, 294, 333, 368, 370, 462, 494, 512, 546, 614, 675, 727, 734, 849, 923, 931, 942], "ζ = 1": [33, 50, 55, 60, 65, 71, 86, 108, 114, 132, 138, 146, 162, 193, 206, 222, 251, 259, 275, 292, 294, 333, 352, 369, 443, 493, 517, 556, 586, 672, 740, 754, 843, 923, 929, 944]}, "(0, ζ, 0)": {"ζ = 0": [0, 0, 0, 64, 64, 83, 84, 88, 134, 139, 140, 142, 166, 189, 204, 215, 226, 248, 277, 280, 293, 341, 372, 378, 479, 498, 534, 564, 601, 696, 705, 710, 855, 863, 939, 957], "ζ = 1/2*": [22, 46, 59, 68, 71, 75, 78, 90, 118, 132, 155, 156, 166, 192, 193, 200, 239, 266, 275, 294, 299, 350, 358, 371, 453, 505, 518, 556, 599, 682, 724, 736, 850, 883, 933, 952], "ζ = 1": [33, 50, 55, 60, 65, 71, 86, 108, 114, 132, 138, 146, 162, 193, 206, 222, 251, 259, 275, 292, 294, 333, 352, 369, 443, 493, 517, 556, 586, 672, 740, 754, 843, 923, 929, 944]}, "(0, 0, ζ)": {"ζ = 0": [0, 0, 0, 59, 67, 75, 88, 94, 134, 139, 142, 150, 167, 189, 204, 213, 226, 248, 280, 293, 331, 342, 372, 377, 498, 502, 508, 534, 633, 682, 696, 710, 855, 922, 923, 939], "ζ = 1/4*": [28, 33, 55, 60, 69, 73, 88, 91, 133, 134, 139, 139, 165, 193, 200, 206, 233, 249, 281, 292, 330, 332, 376, 376, 499, 500, 512, 534, 637, 662, 700, 725, 861, 911, 926, 939], "ζ = 1/2": [48, 48, 64, 64, 71, 71, 94, 94, 124, 124, 151, 151, 159, 159, 208, 208, 242, 242, 286, 286, 325, 325, 378, 378, 499, 499, 525, 525, 646, 646, 718, 718, 884, 884, 934, 934]}}, "density_of_states": {"bin_width_cm-1": 50, "percent_of_modes": [5, 17, 9, 9, 8, 9, 5, 6, 0, 4, 6, 1, 2, 3, 5, 1, 0, 5, 6, 0]}, "mean_frequency_cm-1": 353, "mean_frequency_by_element_cm-1": {"Hg": 95, "W": 190, "O": 458}, "debye_temperature_of_the_mean_frequency_K": 677, "widest_gap_cm-1": 76, "branch_groups": [{"branches": 24, "range_cm-1": [0, 380], "kinetic_energy_percent": {"O": 53, "Hg": 25, "W": 23}}, {"branches": 4, "range_cm-1": [442, 564], "kinetic_energy_percent": {"O": 96}}, {"branches": 4, "range_cm-1": [586, 767], "kinetic_energy_percent": {"O": 95}}, {"branches": 4, "range_cm-1": [843, 957], "kinetic_energy_percent": {"O": 93}}], "zero_point_energy_meV_per_atom": 65.6, "vibrational_free_energy_meV_per_atom": {"50 K": 65, "100 K": 62, "200 K": 48, "298 K": 26, "600 K": -76, "1000 K": -266}, "vibrational_entropy_J_per_K_mol_atoms": {"50 K": 3.4, "100 K": 8.7, "200 K": 17.7, "298 K": 24.7, "600 K": 39.5, "1000 K": 51.5}, "isochoric_heat_capacity_J_per_K_mol_atoms": {"50 K": 5.4, "100 K": 10.2, "200 K": 15.8, "298 K": 19.0, "600 K": 22.9, "1000 K": 24.1}, "isochoric_specific_heat_at_298_K_J_per_g_K": 0.254, "mean_on_site_force_constant_N_per_m": {"Hg": 189, "W": 812, "O": 263}, "rms_displacement_along_one_axis_at_298_K_Å": {"Hg": 0.101, "W": 0.079, "O": 0.107}, "rms_displacement_along_one_axis_at_0_K_Å": {"Hg": 0.035, "W": 0.03, "O": 0.06}, "rms_displacement_by_axis_at_298_K_Å": {"Hg": {"a": 0.081, "b": 0.113, "c": 0.098}, "W": {"a": 0.077, "b": 0.08, "c": 0.072}, "O": {"a": 0.103, "b": 0.108, "c": 0.106}}}, "measured": ["Measured: highest zone-centre phonon 924 cm⁻¹ (powder, Raman scattering at ambient pressure).", "Measured: standard entropy 154 J/(mol K) (298 K).", "Measured: standard entropy 154 J/(mol K), or 25.7 J/(K·mol of atoms) (298 K)."], "ground_state": {"method": "r²SCAN", "program": "dft", "energy_above_hull_meV_per_atom": 0, "magnetic_order": "none"}, "notes_on_the_results": {"notes": ["The zone's boundary is listed only where a wave doubles the cell. The softest mode there has 86% of its kinetic energy on Hg. Hg moves furthest."]}, "run_times": {"this_property": ["r²SCAN single point, 23 runs (12 atoms, 128 k-points): 13 to 26 s each on 4 vCPUs (AMD EPYC), summing to 8.5 min.", "r²SCAN single point, 68 runs (24 atoms, 64 k-points): 9 to 24 s each on 16 vCPUs (AMD EPYC), summing to 18 min.", "r²SCAN DFPT permittivity and Born charges with their ground state (12 atoms, 60 k-points, further k-points of its own for the field's response): 14 s on 16 vCPUs (AMD EPYC).", "phonopy, phonon spectrum and thermal properties from given force constants (12 atoms): 16 s on 4 vCPUs (Intel Xeon).", "phonopy, phonon density of states from given force constants (12 atoms): 8 s on 4 vCPUs (Intel Xeon).", "phonopy, phonon dispersion from given force constants (12 atoms): 3 s on 4 vCPUs (Intel Xeon).", "Together these used 5.4 vCPU-hours."]}}